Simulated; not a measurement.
{"formula": "ZnGeN2", "space_group": "Pna2_1", "property": "point defect", "of": {"defect": "Sb on Ge's site"}, "method": {"name": "HSE06 supercell at one k-point, with the atoms held where r²SCAN left them after a search in PBEsol, and corrected for its size", "program": "VASP 6.6.1, with our DFT code for the band gap and the permittivities, and pydefect 0.10.1 for the correction", "known_error": "Twenty donors' levels were 0.13 eV from measured ones on average, but the eight deeper than 0.1 eV were 0.3 off and the worst 1.2."}, "notes": ["Charges from +1 to −1 were calculated, in a supercell of 64 atoms whose images lie 9.9 Å apart. There, at one k-point, VASP relaxed nine defect structures with PBEsol, and then, with r²SCAN, the best at each charge that the defect held. A relaxation stops, often at its first step in the second functional, once it is predicted to gain under 4 meV more in the first or 8 meV in the second, and that gain is counted. One that runs out of steps may have up to 50 meV left. The size correction (after Kumagai and Oba) uses a static permittivity of 9.6 to 10.5 by axis.", "Only the nearest neighbours are listed, so longer bonds may be left out.", "The remaining notes are on the crystal's structure and ground state.", "The gap in r²SCAN is typically 20 to 30% too narrow, by our tests."], "caution": "Some of these results are doubtful; see the notes after them.", "structure": {"cell": {"a": 5.447, "b": 6.425, "c": 5.187}, "sites": [["Zn", "4a", 0.0837, 0.1245, 0], ["Ge", "4a", 0.0766, 0.6254, 0.0009], ["N", "4a", 0.0661, 0.61, 0.3596], ["N", "4a", 0.0979, 0.1403, 0.393]], "relaxed_in": "r²SCAN", "starting_structure": "a measured one from the Crystallography Open Database"}, "values": {"host_band_gap_eV": 3.25, "stable_charges": [1, 0], "further_charges_may_be_stable": true, "transition_levels": [{"charges": "+1/0", "above_valence_band_eV": null, "below_conduction_band_eV": null}]}, "ground_state": {"method": "r²SCAN", "program": "our DFT code", "energy_above_hull_meV_per_atom": 0, "magnetic_order": "none"}, "notes_on_the_results": {"notes": ["VASP then ran HSE06 on three of the defect's structures and on the perfect cell, with the atoms held. Those are the states that were stable in r²SCAN or might become so, and the hybrid hasn't tested any other charge. The valence-band top is the perfect cell's highest level, moved by r²SCAN's step from its k-point to the true top, and the gap of 3.3 eV is HSE06's by our DFT code.", "As the Fermi level rises through the gap, the defect's charge goes from +1 to 0. (+1/0) isn't settled: at a charge of 0, the search for a trapped electron found only one that has at most a quarter of its orbital on any one atom, and whose depth this method can't give. It isn't known whether the defect can turn negative.", "Counting from the valence-band top, the study from r²SCAN's energies, in the same gap, has (+1/0) not settled; (0/−1) not settled. Not all of that study's levels are settled.", "At a charge of +1, it has 4 N at 1.98 Å, where Ge had 4 N at 1.86 Å.", "These further numbers aren't settled. By HSE06's own states, at +1, 0 and −1, (+1/0) lies 0.18 eV inside the conduction band.", "HSE06 often makes so wide a gap too narrow, by a few tenths of an eV or, in the widest, by over 2 eV, so levels may lie further from one edge or both than is given, and one just inside the true gap may be missed."]}, "run_times": {"this_property": ["Our DFT code, r²SCAN single point (16 atoms, 54 k-points): 8 s on 4 vCPUs (AMD EPYC).", "Our DFT code, HSE06 single point (16 atoms, 54 k-points): 57 s on 16 vCPUs (Intel Xeon).", "Our DFT code, r²SCAN single point with band energies (16 atoms, 108 k-points, bands at 4 k-points): 30 s on 4 vCPUs (Intel Xeon).", "Our DFT code, r²SCAN DFPT Γ-point phonons, permittivity and Born charges with their ground state (16 atoms, 96 k-points, 800-point k-mesh for the field's response in a reduced basis): 14 min on 16 vCPUs (AMD EPYC).", "pydefect, finite-size charge corrections, 14 runs: 2 to 3 s each on 4 vCPUs (AMD EPYC), summing to 33 s.", "Its runs, timed or not, include those on the perfect crystal, and the semilocal search for the defect's structures."]}}